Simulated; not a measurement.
{"property": "charge levels of a point defect", "host": "bulk 2H-MoS₂", "formula": "MoS2", "space_group": "P6_3/mmc", "defect": "O on a site of S", "symbol": "O_S", "method": "The defects' values and the gaps are calculated by DFT, and not measured. The main ones are the hybrid HSE06's, with r²SCAN's beside them where those were obtained. The program is the DFT code, a plane-wave PAW code, at 420 eV, with one mean-value k-point in each supercell. In every functional the cell is held at the measured lattice, and the host's sites and the distances between them are r²SCAN's. At each charge r²SCAN relaxed many starts in the small cell (sites, bonds made or broken, spins and random moves), and the best of those in the main cell. HSE06 then relaxed the best few at the charges that might be stable, with further starts where a carrier might settle on one atom. Charged cells have Kumagai and Oba's correction (Phys. Rev. B 89, 195205), by our own code, with the static permittivity. Band edges are the perfect crystal's in the same functional, a hybrid's from a coarse mesh plus r²SCAN's change to a fine one, and they aren't shifted to the measured gap. As a check of the size, r²SCAN's lowest structures were relaxed again in the large cell. There is no spin–orbit coupling, dispersion term or vibrational energy. Each run's spin is collinear and fixed. Open shells with no net spin were tried only on dangling bonds in a covalent crystal, or where some moments had turned over by themselves. Holes on separate anions were mostly tried only with parallel spins, so their net spin is undecided.", "known_error": "Against 60 measured levels of pairs, most of them in Si and none a deep one in an oxide, this method's HSE06 missed by 0.09 eV on average and by at most 0.42, so close levels or spins may be in the wrong order, and 14 of the 60 came out metastable or at or beyond a band's edge. Against 18 measured binding energies HSE06 missed by 0.21 eV on average and by at most 0.74, nearly always binding too strongly. Other functionals' values weren't checked against measurements. Levels in wide-gap oxides and nitrides are probably less sure, since they move with the share of exact exchange. The large cell moved about 95% of r²SCAN's levels and bindings by 0.09 eV or less, though it tends to move a layered host's further. Searching 61 defects again, with three times the random moves, found a lower state in HSE06 for 5 of them, by 0.2 to 0.5 eV, and at 7 of 183 stable charges.", "definitions": "Each charge has the lowest sites, shape and spin that were found for it, so a level may join states on unlike sites. Levels are thermodynamic. Stable charges, structures and unlabelled values are HSE06's. A level at or just beyond an edge is of a localised state, and may lie inside the real gap, above all where HSE06's is too narrow. Another functional's values are for the same charges, from its own valence band, and may lie outside its own gap. They're left out where no such state was obtained in it, or its lowest isn't counted. A state isn't counted if a carrier has over 30% of its weight spread on the far half of the atoms, so shallow, hydrogen-like levels are missing, and such a donor or acceptor shows as charged across the gap. Nor is one in which the host breaks down at an extreme charge, by joining its anions with more holes than the parts bring or by further atoms leaving their sites, though most that have a milder charge's shape do count, as do most pairs with v_O at +2. Such states weren't searched in full. A state's energy is its cell's less the perfect cell's, with its electrons exchanged at the valence band's top and no reservoir for its atoms. Its nearest atoms are in Å from its middle. An atom's moment is the spin in its share of the cell, which can be a neighbour's dangling bond's. A small v is a vacancy.", "notes_with_values_in_HSE06_unless_they_name_another_method": [], "band_gap_eV": {"HSE06": 1.44, "r2SCAN": 1.0}, "stable_charges_in_HSE06": [0], "charge_transition_levels": [], "states": [{"method": "HSE06", "charge": 0, "stable_for_fermi_levels_eV": [0.0, 1.44], "net_spin_μB": 0, "structure": "One O lies 0.52 Å from a 3-fold site of S, with 3 Mo at 2.05 Å.", "energy_eV": {"HSE06": 336.884}, "of_which_Kumagai_Oba_correction_eV": 0, "nearest_atoms": ["O 0.00 0.00 0.00", "Mo 0.00 -1.75 1.07", "Mo 1.52 0.88 1.07", "Mo -1.52 0.88 1.07", "S 0.00 0.00 2.70", "S 1.55 -2.69 -0.50", "S 1.56 2.69 -0.50", "S -1.55 -2.69 -0.50", "S -1.56 2.69 -0.50", "S -3.11 0.00 -0.50", "S 3.11 0.00 -0.50"]}], "search": {"charges_tried": [-2, -1, 0, 1, 2], "r2SCAN_relaxations_in_the_small_cell": 204, "r2SCAN_relaxations_in_the_main_cell": 5, "HSE06_relaxations": 1}, "host_crystal": {"lattice": "measured (Physical Review B 65, 0921051, 2002), with the atoms relaxed in r²SCAN", "primitive_cell_Å": ["3.1690 0.0000 0.0000", "-1.5845 2.7444 0.0000", "0.0000 0.0000 12.3240"], "atoms_Å": ["Mo 0.0000 1.8296 3.0810", "Mo 1.5845 0.9148 9.2430", "S 0.0000 1.8296 7.6898", "S 1.5845 0.9148 4.6342", "S 1.5845 0.9148 1.5278", "S 0.0000 1.8296 10.7962"], "static_permittivity_in_r2SCAN_xx_yy_zz": [14.9, 14.9, 6.0], "supercells": {"small": {"atoms": 72, "nearest_image_Å": 11}, "main": {"atoms": 120, "nearest_image_Å": 12.7, "matrix": [[4, 0, 0], [0, -1, -1], [3, 5, 0]], "k_point": [0.23, 0.27, 0.25]}, "large": {"atoms": 240, "nearest_image_Å": 17.6}}}, "run_times": ["search of many r²SCAN relaxations, four at a time, in the small cell, 5 runs (72 atoms): 731 to 1,511 s each on 16 vCPUs (AMD EPYC).", "r²SCAN relaxation, in the main cell, 6 runs: 58 to 122 s each on 8 vCPUs (AMD EPYC).", "HSE06 band edges, in the primitive cell (6 atoms): 14 s on 32 vCPUs (AMD EPYC).", "r²SCAN band edges, in the primitive cell, 2 runs (6 atoms): 10 s each on 32 vCPUs (AMD EPYC).", "HSE06 relaxation, in the main cell, 2 runs: 6 s each on one H100.", "r²SCAN relaxation, in the large cell: 50 s on 32 vCPUs (AMD EPYC).", "r²SCAN relaxation, in the large cell: 5 s on one H100."]}